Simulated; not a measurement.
{"material": "amorphous SiO₂/largely crystalline HfO₂ with an oxide layer of 75% Gd and 25% Sr", "family": "dipole layers between amorphous silica and largely crystalline hafnia", "design": {"dopant": "Sr", "codopant": "Gd", "share": 75}, "added_cations_1e14_per_cm2": {"Gd": 5.44, "Sr": 1.81}, "method": "Learned potentials made this structure. NEP89 quenched the two films, and PET-MAD relaxed them, and then, with every mass set to 25 u, melted the middle of the stack at 5000 K, held it at 3200 K for 4.5 ps, cooled it to 1400 K in 9 ps and then to 100 K, and relaxed it. r²SCAN in VASP at 420 eV (PAW, Γ point, dipole correction) then relaxed it for up to 12 steps, towards 0.12 eV/Å. Atoms tagged 0 stayed where the potentials put them, and those tagged 2 moved as one body. A threshold shift is the vacuum step of a blank, which is the same stack with a layer of HfO₂, less this stack's. The learned potential is poor for open 4f shells, so it melted Y in place of Gd, and only the DFT relaxation tells the two apart. There Gd is trivalent, with its 4f electrons held in the core, so their levels are left out of the gap. Our DFT code has no PAW file of Eu, Gd or Yb with 4f in the core, so VASP calculated these cells. The undoped ones are our DFT code's.", "check_against_measurements": "This method missed its check: for six elements, differences between mean shifts were 0.32 V off, where 0.25 was allowed and predicting no change gives 0.44. That supports a large change's direction, and not its size. The other quantities are unchecked. Measured with Gd alone, in other stacks: about −0.35 V from a cap of unknown dose, though +0.11 V without the gate's silicon overlayer (Caraveo-Frescas et al., Applied Physics Letters, 2012). Measured with Sr alone, in other stacks: the most negative of five caps of unknown dose (Kirsch et al., Applied Physics Letters, 2008), whose shifts were 0.25 to 0.6 V in size (Sivasubramani et al., VLSI Symposium 2007).", "limits": "There is no silicon channel, gate metal or fixed charge, and the layer was put at the interface by hand. The potentials have no explicit long-range electrostatics. PET-MAD's energies favour large dipoles more than r²SCAN's do, so it probably exaggerates differences between layers. The slab's free faces can set its gap. The melt's height is fixed by an assumed volume for each oxide, which the added thickness mostly repeats.", "note": "This is one small glass. Its step scatters from glass to glass by 0.6 to 1.2 V, depending on the layer, so only the mean of many is a prediction. A state's shares are of its weight inside VASP's PAW spheres, and another division would give other shares.", "zero_of_the_shifts": "The blank only adds HfO₂ to HfO₂, which should shift nothing, yet its vacuum step lies 0.26 ± 0.05 V from that of the stack with no layer, for an unknown cause. So the zero of these shifts is unsure by about that much, and those from the blank were mostly more negative than the measured ones.", "threshold_shift_of_all_cells_V": {"mean": -0.618, "standard_error": 0.074, "cells": 128, "mean_from_the_stack_with_no_layer": -0.353}, "r2SCAN": {"vacuum_step_hafnia_less_silica_eV": -1.008, "slab_gap_eV": 3.734, "highest_filled_state_shares": {"O": 0.91, "Si": 0.0, "Hf": 0.01, "Sr": 0.01, "Gd": 0.07}, "lowest_empty_state_shares": {"O": 0.14, "Si": 0.0, "Hf": 0.86, "Sr": 0.0, "Gd": 0.0}, "threshold_shift_V": 0.01, "largest_force_left_eV_per_angstrom": 0.175, "dopants": {"Gd": {"effective_coordination_number": 5.67, "oxygen_bond_angstrom": 2.302, "share_of_its_oxygens_on_Si": 0.29, "share_of_its_oxygens_on_Hf": 0.67}, "Sr": {"effective_coordination_number": 5.14, "oxygen_bond_angstrom": 2.603, "share_of_its_oxygens_on_Si": 0.45, "share_of_its_oxygens_on_Hf": 0.55}}, "Si_O_Si_bridges": 43, "oxygens_on_one_Si": 10, "O_O_bonds": 0}, "structure_from_the_learned_potentials": {"cell_angstrom": [10.5, 10.5, 29.0], "elements": "O O Si Si Si Si O Si O O O Si O O O O O O O O Si Si Si Si O O O O O O O Si O O O O O O Si O Si O O O Si Si Si Si O O Si Si Si O O O Si O O O O O O Si Si Si O O O O O O Hf O O O Hf O Hf O O Hf Hf O Hf O O O O Hf O Hf Hf O O O O O O O O O O O O O O O O Hf O O Hf Hf O Hf O O O O Hf Hf Hf O Hf Hf Hf Hf O O O O O O Hf O O O O Hf Hf O O Hf O O Sr Gd O O Gd Gd Sr Gd O Gd O O Gd O O O O", "tags": "0100001111100111010100100100001000100110110110111110111110110001001100001121112222212221222111221122212121111112122221121212122112112221121121211111111111111111111", "positions_angstrom": [[1.488, 1.186, 6.982], [4.494, 9.596, 10.326], [5.208, 3.607, 6.326], [2.001, 6.512, 8.547], [0.108, 1.765, 7.676], [2.524, 10.424, 6.756], [0.665, 3.911, 11.442], [9.592, 0.498, 11.897], [3.942, 1.536, 10.124], [5.269, 3.274, 11.956], [9.458, 2.004, 11.299], [10.142, 4.735, 7.976], [2.964, 9.984, 8.275], [10.494, 8.673, 14.458], [6.876, 10.412, 10.638], [5.936, 8.647, 12.356], [0.076, 7.246, 5.182], [1.732, 0.196, 14.893], [6.92, 10.474, 6.194], [5.519, 6.426, 16.544], [5.449, 0.636, 6.528], [6.545, 5.991, 6.468], [3.79, 6.335, 10.672], [3.738, 6.014, 6.191], [5.057, 3.62, 7.942], [6.749, 4.196, 10.112], [7.717, 6.801, 5.712], [5.443, 2.107, 5.849], [2.614, 6.814, 5.358], [1.752, 9.341, 5.824], [2.455, 6.987, 10.005], [5.653, 4.68, 9.006], [9.348, 0.839, 7.167], [1.266, 7.563, 7.551], [7.689, 7.888, 10.584], [9.539, 5.99, 7.156], [3.376, 6.123, 7.776], [4.093, 7.288, 14.542], [10.282, 3.083, 10.373], [9.103, 8.836, 6.297], [4.46, 7.623, 16.098], [0.392, 1.975, 9.265], [10.342, 3.314, 7.196], [0.539, 0.07, 12.555], [6.576, 4.221, 11.741], [9.23, 7.217, 6.112], [5.563, 9.988, 11.494], [6.365, 7.377, 11.394], [4.303, 4.97, 9.958], [9.454, 4.174, 9.396], [4.22, 2.018, 11.695], [4.172, 0.146, 9.153], [2.828, 7.1, 13.553], [8.867, 8.574, 16.678], [2.284, 8.604, 13.216], [5.113, 7.215, 10.409], [1.107, 9.634, 13.77], [7.96, 9.428, 8.392], [2.996, 2.376, 12.652], [9.393, 9.922, 10.653], [6.523, 4.466, 5.9], [3.907, 4.44, 5.763], [3.986, 0.092, 6.008], [8.005, 9.42, 10.014], [1.427, 7.761, 5.934], [8.323, 10.082, 6.965], [7.691, 3.827, 12.821], [3.389, 6.236, 12.252], [5.176, 6.732, 6.001], [1.083, 5.178, 8.587], [6.45, 5.825, 8.118], [5.37, 0.556, 8.148], [7.567, 1.529, 19.715], [2.274, 3.16, 15.697], [7.541, 4.118, 21.995], [3.72, 5.283, 18.098], [7.574, 7.007, 16.451], [9.366, 5.422, 20.111], [7.542, 7.899, 23.374], [0.546, 6.652, 21.793], [4.041, 4.124, 22.005], [5.792, 5.234, 22.279], [4.039, 7.902, 23.38], [0.803, 5.424, 17.83], [5.792, 10.49, 22.287], [0.541, 4.123, 22.004], [9.291, 1.353, 23.767], [5.78, 5.713, 20.068], [2.29, 1.358, 23.774], [4.041, 2.654, 23.398], [5.791, 1.355, 23.765], [0.582, 6.611, 19.611], [7.706, 6.626, 19.751], [2.281, 2.696, 19.433], [2.291, 9.05, 23.811], [2.291, 3.802, 23.818], [3.974, 0.173, 17.99], [9.36, 0.228, 20.156], [9.288, 3.798, 23.816], [0.544, 9.377, 21.995], [4.034, 1.405, 21.811], [2.205, 7.86, 19.95], [2.29, 6.608, 23.758], [2.188, 5.395, 20.223], [7.54, 1.4, 21.809], [9.176, 2.664, 19.346], [7.094, 8.041, 18.451], [5.965, 2.718, 19.448], [7.474, 3.483, 16.469], [3.863, 6.502, 19.705], [10.35, 3.033, 14.472], [4.029, 6.653, 21.794], [5.79, 9.576, 18.282], [0.543, 7.9, 23.379], [5.793, 9.046, 23.806], [2.291, 10.496, 22.292], [7.541, 9.373, 21.988], [9.341, 7.934, 19.79], [4.978, 0.693, 12.387], [4.04, 9.377, 21.995], [9.392, 9.416, 18.442], [0.541, 2.653, 23.399], [4.074, 1.625, 19.464], [9.292, 6.603, 23.746], [0.508, 1.594, 19.537], [9.291, 5.234, 22.278], [2.291, 5.24, 22.283], [2.42, 9.238, 18.551], [7.518, 7.55, 14.573], [5.794, 3.8, 23.817], [7.604, 0.16, 18.215], [2.363, 0.206, 20.092], [5.789, 6.606, 23.745], [0.543, 1.405, 21.812], [7.541, 2.651, 23.395], [0.632, 8.134, 18.052], [9.31, 0.896, 15.761], [9.29, 9.043, 23.804], [0.527, 2.656, 17.579], [0.578, 1.694, 15.753], [9.293, 10.49, 22.288], [5.726, 0.207, 20.089], [7.54, 6.647, 21.791], [2.361, 3.823, 17.646], [9.253, 5.901, 15.91], [7.654, 5.552, 18.067], [8.868, 5.97, 13.42], [7.973, 2.376, 14.595], [1.661, 6.134, 14.193], [6.595, 5.919, 12.085], [8.01, 9.748, 14.844], [5.766, 4.284, 17.779], [4.22, 1.05, 15.426], [9.293, 4.182, 17.577], [2.974, 7.968, 16.772], [0.586, 7.17, 16.088], [0.62, 0.101, 18.156], [4.131, 2.724, 17.634], [1.633, 3.842, 13.39], [8.494, 0.396, 13.063], [4.416, 8.311, 19.01], [6.538, 0.865, 15.033], [5.427, 8.961, 16.316]]}, "structure_after_r2SCAN": {"cell_angstrom": [10.5, 10.5, 29.0], "elements": "O O Si Si Si Si O Si O O O Si O O O O O O O O Si Si Si Si O O O O O O O Si O O O O O O Si O Si O O O Si Si Si Si O O Si Si Si O O O Si O O O O O O Si Si Si O O O O O O Hf O O O Hf O Hf O O Hf Hf O Hf O O O O Hf O Hf Hf O O O O O O O O O O O O O O O O Hf O O Hf Hf O Hf O O O O Hf Hf Hf O Hf Hf Hf Hf O O O O O O Hf O O O O Hf Hf O O Hf O O Sr Gd O O Gd Gd Sr Gd O Gd O O Gd O O O O", "tags": "0100001111100111010100100100001000100110110110111110111110110001001100001121112222212221222111221122212121111112122221121212122112112221121121211111111111111111111", "positions_angstrom": [[1.488, 1.186, 6.982], [4.556, 9.585, 10.295], [5.208, 3.607, 6.326], [2.001, 6.512, 8.547], [0.108, 1.765, 7.676], [2.524, 10.424, 6.756], [0.484, 3.906, 11.541], [9.74, 0.303, 11.747], [3.925, 1.521, 10.086], [5.214, 3.253, 11.936], [9.522, 1.848, 11.272], [10.142, 4.735, 7.976], [2.964, 9.984, 8.275], [10.529, 8.34, 14.032], [6.958, 10.368, 10.649], [5.984, 8.635, 12.365], [0.076, 7.246, 5.182], [1.793, -0.187, 14.695], [6.92, 10.474, 6.194], [5.681, 6.025, 16.157], [5.449, 0.636, 6.528], [6.545, 5.991, 6.468], [3.792, 6.282, 10.608], [3.738, 6.014, 6.191], [5.057, 3.62, 7.942], [6.736, 4.107, 10.063], [7.717, 6.801, 5.712], [5.443, 2.107, 5.849], [2.614, 6.814, 5.358], [1.752, 9.341, 5.824], [2.472, 7.005, 9.986], [5.653, 4.68, 9.006], [9.348, 0.839, 7.167], [1.266, 7.563, 7.551], [7.692, 7.822, 10.589], [9.539, 5.99, 7.156], [3.376, 6.123, 7.776], [4.289, 6.991, 14.197], [10.246, 3.043, 10.388], [9.103, 8.836, 6.297], [4.672, 7.269, 15.75], [0.408, 1.991, 9.26], [10.342, 3.314, 7.196], [0.712, -0.134, 12.32], [6.554, 4.145, 11.686], [9.23, 7.217, 6.112], [5.618, 9.961, 11.469], [6.372, 7.319, 11.436], [4.298, 4.945, 9.885], [9.448, 4.16, 9.4], [4.207, 1.978, 11.649], [4.172, 0.146, 9.153], [2.913, 6.828, 13.381], [9.047, 8.078, 16.342], [2.389, 8.32, 12.989], [5.1, 7.2, 10.463], [1.187, 9.336, 13.503], [7.96, 9.428, 8.392], [2.943, 2.211, 12.58], [9.5, 9.778, 10.483], [6.523, 4.466, 5.9], [3.907, 4.44, 5.763], [3.986, 0.092, 6.008], [8.034, 9.34, 9.992], [1.427, 7.761, 5.934], [8.323, 10.082, 6.965], [7.745, 3.69, 12.643], [3.353, 5.92, 12.107], [5.176, 6.732, 6.001], [1.083, 5.178, 8.587], [6.45, 5.825, 8.118], [5.37, 0.556, 8.148], [7.73, 1.083, 19.313], [2.392, 2.75, 15.539], [7.711, 3.641, 21.561], [3.881, 4.935, 17.672], [7.7, 6.576, 16.028], [9.544, 5.003, 19.711], [7.712, 7.422, 22.94], [0.716, 6.176, 21.359], [4.211, 3.647, 21.571], [5.962, 4.758, 21.845], [4.209, 7.425, 22.946], [0.931, 5.112, 17.438], [5.962, 10.014, 21.853], [0.711, 3.646, 21.571], [9.461, 0.876, 23.333], [5.951, 5.25, 19.629], [2.46, 0.881, 23.34], [4.211, 2.177, 22.964], [5.961, 0.878, 23.331], [0.736, 6.212, 19.209], [7.89, 6.202, 19.33], [2.468, 2.24, 19.192], [2.461, 8.573, 23.377], [2.461, 3.326, 23.384], [4.167, -0.241, 17.619], [9.549, -0.234, 19.742], [9.458, 3.322, 23.382], [0.714, 8.9, 21.561], [4.204, 0.928, 21.378], [2.4, 7.385, 19.545], [2.46, 6.131, 23.324], [2.354, 4.919, 19.769], [7.71, 0.924, 21.375], [9.305, 2.218, 19.006], [7.211, 7.605, 18.088], [6.123, 2.234, 19.109], [7.55, 3.049, 16.165], [4.029, 6.082, 19.3], [10.363, 2.705, 14.647], [4.199, 6.176, 21.36], [5.975, 9.155, 17.921], [0.713, 7.423, 22.945], [5.963, 8.569, 23.372], [2.461, 10.019, 21.858], [7.711, 8.896, 21.554], [9.504, 7.503, 19.327], [5.01, 0.675, 12.33], [4.209, 8.9, 21.561], [9.583, 9.043, 18.033], [0.711, 2.176, 22.965], [4.242, 1.178, 19.122], [9.462, 6.126, 23.312], [0.663, 1.2, 19.196], [9.461, 4.757, 21.844], [2.461, 4.763, 21.849], [2.665, 8.801, 18.179], [7.646, 7.187, 14.184], [5.964, 3.323, 23.383], [7.768, -0.283, 17.812], [2.497, -0.27, 19.69], [5.959, 6.129, 23.311], [0.713, 0.928, 21.378], [7.711, 2.174, 22.961], [0.836, 7.856, 17.73], [9.409, 0.412, 15.593], [9.46, 8.567, 23.37], [0.71, 2.338, 17.424], [0.655, 1.166, 15.733], [9.463, 10.013, 21.854], [5.909, -0.266, 19.709], [7.709, 6.17, 21.357], [2.512, 3.457, 17.468], [9.357, 5.494, 15.434], [7.872, 5.167, 17.645], [9.13, 5.786, 12.918], [8.098, 2.063, 14.263], [1.781, 5.879, 14.084], [6.587, 5.817, 12.008], [7.979, 9.407, 14.612], [5.934, 3.881, 17.484], [4.276, 0.818, 15.14], [9.471, 3.758, 17.052], [3.206, 7.652, 16.418], [0.591, 6.873, 15.772], [0.76, -0.167, 17.66], [4.244, 2.339, 17.385], [1.606, 3.591, 13.501], [8.653, 0.106, 12.902], [4.589, 7.892, 18.634], [6.587, 0.584, 14.736], [5.71, 8.556, 15.944]]}, "run_times": ["melt and quench of 2 cells with the learned potential PET-MAD, 64 runs (163 atoms): 2,127 to 6,183 s each on 4 vCPUs (AMD EPYC, Intel Xeon).", "r²SCAN relaxation in VASP, 128 runs (163 atoms): 764 to 6,133 s each on 16 vCPUs (AMD EPYC, Intel Xeon).", "HSE06 single point in VASP, 4 runs (163 atoms): 1,410 to 1,821 s each on 16 vCPUs (AMD EPYC, Intel Xeon)."]}